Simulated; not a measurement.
{"property": "hyperfine couplings of a paramagnetic defect, as ESR and ENDOR would see them", "host": "3C-SiC", "formula": "SiC", "defect": "a vacancy of C next to a vacancy of Si", "symbol": "v_C–v_Si", "charge": 0, "spin_S": "1", "method": "Every coupling is calculated by DFT, and not measured, in the plane-wave PAW program VASP 6.6.1 (a patched build), with the tensors as in Szász, Hornos, Marsman and Gali (Phys. Rev. B 88, 075202). Each is under its method's name: the screened hybrid HSE06; DD-PBE0, an unscreened hybrid with a share of 1/ε∞ = 0.153 of exact exchange (with ε∞ from r²SCAN in our DFT code); the meta-GGA r²SCAN; or the GGA PBEsol. With less exact exchange a trapped carrier tends to spread further. The cell has 216 sites, on r²SCAN's lattice from our DFT code, with the Γ point alone, a cutoff of 400 eV and the PAW files C and Si_GW. The starting structure and the spin came from an earlier search over sites, shapes and spins, in r²SCAN and HSE06 in our DFT code. HSE06 relaxed it at that spin, aiming at forces under 0.05 eV/Å. Each method was then made self-consistent at that one structure and spin, from HSE06's orbitals. The contact term includes VASP's perturbative term for the core's polarisation at C, which VASP finds with a GGA's potential in every method. It leaves out the frozen core's polarisation at Si. The calculation is scalar-relativistic, with no spin–orbit coupling, and so has no g shift and no orbital term. It has no vibrations either. Nuclear spins, moments and abundances are from EasySpin's table, after Stone (IAEA INDC(NDS)-0658 and 0650).", "lab_check": "For nuclei other than transition-metal guests' own, the method passed its check against 73 measured couplings of 45 centres: HSE06's median error in a coupling's size was 7%, with 65 within 30%. DD-PBE0's was 7%, r²SCAN's 10% and PBEsol's 19%. HSE06's median error in 16 measured quadrupole couplings' sizes was 8%, and 58 of 71 centres had the point group of their source's model. Signs weren't checked, and many of the measured values were read from abstracts or from others' tables. Another 8 measured centres have no finished calculation.", "known_error": "In tests in HSE06 on a few centres, the largest coupling of the atom with the most spin changed by up to 7% in a cell twice as large (5 centres, in SiC, AlN, Si₃N₄ and HfO₂), by up to 3% with a higher cutoff and finer grids (9 centres), and by under 1% when relaxed further (10). In the first two of those tests, weaker couplings changed by up to 11% and 6%. All of those were at the Γ point. For five more centres in smaller cells of InGaZnO₄, In₂O₃ and ZnO, three of them at a mean-value point, the higher cutoff and finer grids changed none by over 4%. In narrower gaps the spin reaches further, and the errors are larger: for Se⁺ in Si, in PBEsol, 512 sites on a mesh changed the nearest Si's coupling by about 20%, and a weaker one by over a factor of two. Each PAW file was tested on a few small radicals or free ions, against all-electron X2C in PySCF in the same functional, with the coupling's operator by our own code. Each isotope below has VASP's error in a for the worst test with s-like spin, and for the worst with pure p or d spin, whose a comes from polarisation alone, where there was such a test. Those errors are percentages of the all-electron HSE06 value, and a positive one lies on the side away from zero. With p or d spin, much of r²SCAN's and PBEsol's difference from HSE06 in a is this error in the core's treatment, so b and the atoms' spins compare the functionals more fairly. The field gradients weren't tested in that way. Quadrupole couplings of B, Zn, Ga, Ge and In may be somewhat off. Searching 61 defects again, with three times the random moves, found a lower state at 7 of their 183 stable charges (4%).", "definitions": "Couplings are for H = S·A·I, with the state's whole spin S, and include the sign of the isotope's magnetic moment. The isotropic part a is the contact term. The axial part b is half of the dipolar principal value of largest size, so an axial tensor has a + 2b along its axis and a − b across it. At g = 2, 28.0 MHz splits a line by 1 mT. Vzz is the electric field gradient's principal value of largest size, and η is |Vxx − Vyy|/|Vzz|. In the methods other than HSE06, b and Vzz are from the principal values whose axes lie nearest to HSE06's. An atom's spin is the net spin, in electrons, of all the space that is nearer to it than to any other atom, so a vacancy's is shared among its neighbours. The parts by angular momentum are those within its PAW sphere, which misses much of a diffuse orbital and can take in some of a neighbour's. Places are in Å from the defect's middle. They and the axes are in the Cartesian frame of the primitive cell below. A small v is a vacancy.", "notes": ["Another state, with Sz = 0, was relaxed too, and in HSE06 lies 0.19 eV above this one. That one has opposed spins, and so is a mixture of spin states, whose own energies usually lie further apart.", "No mesh was run in this host to show the one k-point's error. In most centres in 4H-SiC a mesh moves some shell's coupling by over a tenth in PBEsol, so some here are probably as rough."], "structure_in_HSE06": {"in_words": "A 4-fold site of C is empty. A 4-fold site of Si is empty. The two empty sites are 1.89 Å apart.", "atoms_as_element_x_y_z_spin": ["Si -1.66 1.66 0.52 0.00", "Si 0.53 1.66 -1.66 0.00", "Si -1.66 -0.53 -1.66 0.00", "C 1.71 0.60 1.71 0.53", "C 1.72 -1.72 -0.60 0.53", "C -0.61 -1.72 1.72 0.53"]}, "spin_on_all_atoms_by_element": {"HSE06": {"C": 1.9, "Si": 0.1}, "DD-PBE0": {"C": 1.88, "Si": 0.12}, "r²SCAN": {"C": 1.91, "Si": 0.09}, "PBEsol": {"C": 1.81, "Si": 0.19}}, "isotopes": {"¹³C": {"I": "1/2", "γ/2π_MHz/T": 10.708, "natural_abundance_percent": 1.07, "tests_on_radicals": {"with s-like spin": {"all_electron_a_in_HSE06_MHz": 288, "VASP's_error_percent": {"HSE06": 1, "r²SCAN": 9, "PBEsol": 5}}, "with pure p spin": {"all_electron_a_in_HSE06_MHz": 83.2, "VASP's_error_percent": {"HSE06": 5, "r²SCAN": 40, "PBEsol": 19}}, "VASP's_error_in_b_in_HSE06_percent": 3}}, "²⁹Si": {"I": "1/2", "γ/2π_MHz/T": -8.465, "natural_abundance_percent": 4.6832, "tests_on_radicals": {"with s-like spin": {"all_electron_a_in_HSE06_MHz": -416, "VASP's_error_percent": {"HSE06": 1, "r²SCAN": -5, "PBEsol": 2}}, "with pure p spin": {"all_electron_a_in_HSE06_MHz": -145, "VASP's_error_percent": {"HSE06": 3, "r²SCAN": -15, "PBEsol": 8}}, "VASP's_error_in_b_in_HSE06_percent": -1}}}, "about_the_shells": "No symmetry was imposed on the runs. The approximate point group has those of the crystal's operations that keep the nearby atoms within 0.07 Å (0.2 Å in a flexible network, if its bonds match), and the main spins and their couplings within 15%, in HSE06 or on a mesh if one was run. Spins and tensors are averaged over it, since the supercell and its k-point often have less symmetry than the defect. Where they split like nuclei by more than that, the group found is too low. A shell is the nuclei of one element that lie about as far from the defect's middle and whose principal values match within about 5% of the largest, by symmetry or by chance. Its values are their mean, and its place, neighbours and axis are those of one of them. Only the defect's own atoms, those with the most spin and the most strongly coupled are given, and none that lies nearly as close to the defect's image in the next cell. The values are for one frozen structure, whose spin can be gathered on fewer atoms than ESR finds. A real centre that hops or tunnels between like distortions shows their average, and one on another of the host's sites may differ.", "approximate_point_group": "C3v", "shells": [{"nucleus": "¹³C", "count": 3, "role": "the one with the most spin in HSE06", "place_Å": "-0.61 -1.72 1.72", "neighbours": "3 Si at 1.83 Å", "spin_on_each_atom": {"HSE06": 0.532, "DD-PBE0": 0.517, "r²SCAN": 0.527, "PBEsol": 0.473}, "spin_in_its_sphere_in_HSE06": {"s": 0.028, "p": 0.265}, "isotropic_a_MHz": {"DD-PBE0": 65.5, "r²SCAN": 86.2}, "core's_part_of_a_in_HSE06_MHz": -26.0, "axial_b_MHz": {"HSE06": 23.0, "DD-PBE0": 22.4, "r²SCAN": 23.5, "PBEsol": 19.9}, "principal_values_in_HSE06_MHz": [117, 47.9, 47.3], "axis_of_b_in_HSE06": "0.61 0.56 -0.56"}, {"nucleus": "²⁹Si", "count": 3, "place_Å": "2.72 -2.72 0.56", "from_the_nearest_atom_with_the_most_spin_Å": 1.83, "neighbours": "4 C at 1.83 to 1.91 Å", "spin_on_each_atom": {"HSE06": 0.002, "DD-PBE0": 0.004, "r²SCAN": 0.001, "PBEsol": 0.007}, "spin_in_its_sphere_in_HSE06": {"s": -0.003, "p": -0.006, "d": 0.007}, "isotropic_a_MHz": {"DD-PBE0": 11.3, "r²SCAN": 12.1}, "axial_b_MHz": {"HSE06": 0.14, "DD-PBE0": 0.11, "r²SCAN": 0.13, "PBEsol": 0.01}, "principal_values_in_HSE06_MHz": [12.8, 12.4, 12.3], "axis_of_b_in_HSE06": "0.68 -0.68 -0.26"}, {"nucleus": "²⁹Si", "count": 6, "place_Å": "2.71 -0.55 -1.60", "from_the_nearest_atom_with_the_most_spin_Å": 1.83, "neighbours": "4 C at 1.83 to 1.91 Å", "spin_on_each_atom": {"HSE06": 0.01, "DD-PBE0": 0.011, "r²SCAN": 0.008, "PBEsol": 0.015}, "spin_in_its_sphere_in_HSE06": {"s": -0.002, "p": -0.004, "d": 0.009}, "isotropic_a_MHz": {"DD-PBE0": 9.45, "r²SCAN": 10.1}, "axial_b_MHz": {"HSE06": -0.5, "DD-PBE0": -0.51, "r²SCAN": -0.49, "PBEsol": -0.48}, "principal_values_in_HSE06_MHz": [11.5, 10.8, 9.62], "axis_of_b_in_HSE06": "0.37 0.87 -0.34"}, {"nucleus": "¹³C", "count": 6, "place_Å": "3.81 -1.63 -2.73", "from_the_nearest_atom_with_the_most_spin_Å": 2.98, "neighbours": "4 Si at 1.88 to 1.91 Å", "spin_on_each_atom": {"HSE06": 0.029, "DD-PBE0": 0.03, "r²SCAN": 0.03, "PBEsol": 0.032}, "spin_in_its_sphere_in_HSE06": {"s": 0.002, "p": 0.016}, "isotropic_a_MHz": {"DD-PBE0": 6.11, "r²SCAN": 7.25}, "core's_part_of_a_in_HSE06_MHz": -1.56, "axial_b_MHz": {"HSE06": 1.63, "DD-PBE0": 1.67, "r²SCAN": 1.72, "PBEsol": 1.75}, "principal_values_in_HSE06_MHz": [9.61, 4.74, 4.7], "axis_of_b_in_HSE06": "-0.68 0.27 0.69"}, {"nucleus": "¹³C", "count": 3, "place_Å": "3.82 -3.82 -0.54", "from_the_nearest_atom_with_the_most_spin_Å": 2.98, "neighbours": "4 Si at 1.88 to 1.91 Å", "spin_on_each_atom": {"HSE06": 0.024, "DD-PBE0": 0.025, "r²SCAN": 0.025, "PBEsol": 0.028}, "spin_in_its_sphere_in_HSE06": {"s": 0.002, "p": 0.013}, "isotropic_a_MHz": {"DD-PBE0": 5.24, "r²SCAN": 6.15}, "core's_part_of_a_in_HSE06_MHz": -1.3, "axial_b_MHz": {"HSE06": 1.39, "DD-PBE0": 1.43, "r²SCAN": 1.47, "PBEsol": 1.51}, "principal_values_in_HSE06_MHz": [8.06, 3.93, 3.87], "axis_of_b_in_HSE06": "-0.67 0.67 0.32"}, {"nucleus": "²⁹Si", "count": 6, "place_Å": "0.55 3.81 4.90", "from_the_nearest_atom_with_the_most_spin_Å": 4.67, "neighbours": "4 C at 1.88 to 1.89 Å", "spin_on_each_atom": {"HSE06": 0.004, "DD-PBE0": 0.005, "r²SCAN": 0.005, "PBEsol": 0.005}, "spin_in_its_sphere_in_HSE06": {"p": 0.002, "d": 0.001}, "isotropic_a_MHz": {"DD-PBE0": -1.89, "r²SCAN": -2.18}, "axial_b_MHz": {"HSE06": -0.45, "DD-PBE0": -0.46, "r²SCAN": -0.48, "PBEsol": -0.49}, "principal_values_in_HSE06_MHz": [-2.66, -1.35, -1.28], "axis_of_b_in_HSE06": "-0.58 0.57 0.58"}, {"nucleus": "²⁹Si", "count": 3, "place_Å": "4.90 -4.90 0.55", "from_the_nearest_atom_with_the_most_spin_Å": 4.65, "neighbours": "4 C at 1.88 to 1.89 Å", "spin_on_each_atom": {"HSE06": 0.003, "DD-PBE0": 0.004, "r²SCAN": 0.004, "PBEsol": 0.004}, "spin_in_its_sphere_in_HSE06": {"p": 0.001, "d": 0.001}, "isotropic_a_MHz": {"DD-PBE0": -1.62, "r²SCAN": -1.8}, "axial_b_MHz": {"HSE06": -0.32, "DD-PBE0": -0.33, "r²SCAN": -0.35, "PBEsol": -0.35}, "principal_values_in_HSE06_MHz": [-2.14, -1.2, -1.15], "axis_of_b_in_HSE06": "0.52 -0.52 0.68"}, {"nucleus": "²⁹Si", "count": 3, "place_Å": "2.73 -4.90 2.72", "from_the_nearest_atom_with_the_most_spin_Å": 4.72, "neighbours": "4 C at 1.88 to 1.89 Å", "spin_on_each_atom": {"HSE06": -0.001, "DD-PBE0": -0.001, "r²SCAN": -0.001, "PBEsol": -0.001}, "isotropic_a_MHz": {"DD-PBE0": 0.81, "r²SCAN": 0.97, "PBEsol": 0.8}, "axial_b_MHz": {"HSE06": -0.08, "DD-PBE0": -0.08, "r²SCAN": -0.08, "PBEsol": -0.07}, "principal_values_in_HSE06_MHz": [1.01, 0.88, 0.71]}], "zero_field_splitting": {"about": "It's for H = D(Sz² − S(S+1)/3) + E(Sx² − Sy²), and has only the electrons' magnetic dipole interaction, in one spin-polarised determinant. That leaves out spin–orbit coupling, which matters beside heavier atoms, or where two spins share one atom or a diatomic. It isn't corrected for spin contamination, which can change it by tens of per cent. A D or an E under about 150 MHz can be wholly the supercell's, and where E is near D/3, D's sign means little. Unless symmetry makes it zero, a small E beside a large D is rough, and is given only as a bound. It missed its check against 8 measured centres in diamond, SiC and h-BN: HSE06's median error in D's size was 42%, with 6 too large, and PBEsol's was 23%.", "D_MHz": {"HSE06": 1931, "DD-PBE0": 1830, "r²SCAN": 2004, "PBEsol": 1673}, "size_of_E_MHz": {"HSE06": 0, "DD-PBE0": 0, "r²SCAN": 0, "PBEsol": 0}, "axis_in_HSE06": "0.58 -0.58 0.58"}, "agreement_between_methods": {"about": "Each is against HSE06. The overlap is 1 − Σ|s − s′|/Σ(|s| + |s′|) over all atoms, and is 1 where their spins are the same. The counts and the mean are over the shells above that have a principal value of 5 MHz or more in HSE06, and the mean is of the changes' sizes, in the principal value whose axis lies nearest to that of HSE06's largest.", "DD-PBE0": {"overlap_of_the_atoms'_spins": 0.98, "shells_with_the_same_sign_of_a": "5 of 5", "same_strongest_shell": true, "mean_change_in_the_largest_principal_value_percent": 6}, "r²SCAN": {"overlap_of_the_atoms'_spins": 0.98, "shells_with_the_same_sign_of_a": "5 of 5", "same_strongest_shell": true, "mean_change_in_the_largest_principal_value_percent": 9}, "PBEsol": {"overlap_of_the_atoms'_spins": 0.91, "shells_with_the_same_sign_of_a": "5 of 5", "same_strongest_shell": true, "mean_change_in_the_largest_principal_value_percent": 17}}, "host_crystal": {"space_group": "F-43m", "primitive_cell_Å": ["2.1783 -2.1783 0.0000", "-2.1783 0.0000 -2.1783", "2.1783 2.1783 0.0000"], "supercell_matrix": [[-3, 0, 3], [-3, 0, -3], [-3, -6, -3]], "nearest_image_Å": 13.1}, "run_times": ["a rough start in PBEsol or PBEsol+U, an HSE06 relaxation, and the couplings in HSE06 and then in the three other methods, in VASP (214 atoms): 7,745 s on 16 vCPUs (AMD EPYC).", "a rough start in PBEsol or PBEsol+U and an HSE06 relaxation of the other state, in VASP (214 atoms): 1,226 s on 16 vCPUs (Intel Xeon)."]}